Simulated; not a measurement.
{"formula": "Cs6NpO6", "space_group": "R-3", "property": "effective masses", "method": {"name": "r²SCAN without spin–orbit coupling or phonons, as the bare bands' conductivity masses, averaged over each edge's carriers at 300 K", "program": "The DFT code and BoltzTraP2 26.3.1"}, "notes": ["A carrier's mass is the harmonic mean over directions.", "The distance to the next band is the least at one k-point, among the states within 0.1 eV of the edge.", "A density-of-states mass is that of one band with both spins which would hold as many carriers.", "The moments are held in their order, which a real crystal may have lost at 300 K. Another order, even of nearly the same energy, can halve or double a heavy mass.", "Values are capped at 50 mₑ. A heavier mass is only rough, and the interpolation's noise can make it far too light.", "In reality an actinide's 5f bands are much changed by spin–orbit coupling and by correlation, which are left out, so the figures for any edge that is made of them are only a rough guide.", "Coordinates of k are in the reciprocal axes of the conventional cell.", "The remaining notes are on the crystal's structure and ground state.", "A partly filled 5f shell has several states in r²SCAN, and a calculation can end in one that is up to 0.1 eV per atom above the lowest, with another gap and another ranking of the magnetic orders.", "The ground state's moments on neptunium are the spins alone, without the orbital moments that spin–orbit coupling brings. The real moments on neptunium, and their order, may be quite different, or they may vanish.", "r²SCAN puts the filled 5f levels of neptunium too high and the empty ones too low, so the real gap may be much wider than r²SCAN's, as it was by 1.5 to 2 eV in our tests of three dioxides.", "With spin–orbit coupling a gap in r²SCAN is usually too narrow, so it needn't be nearer the real one than the gap without.", "r²SCAN can choose the wrong magnetic order, or give one to a crystal that really has none."], "caution": "Some of these results are doubtful; see the notes after them.", "values": {"electron_mass_mₑ": 1.5, "electron_masses_by_direction_mₑ": {"in the ab plane": 1.9, "along c": 1.2}, "electron_density_of_states_mass_mₑ": 1.4, "effective_density_of_conduction_states_at_300_K_per_cm3": 4.2e+19, "conduction_bottom_at": "Γ", "distance_to_the_next_conduction_band_of_its_spin_eV": 0.4, "distance_to_the_conduction_bottom_of_the_other_spin_eV": 0.0, "hole_mass_mₑ": "over 50", "hole_masses_by_direction_mₑ": {"in the ab plane": "over 50", "along c": "over 50"}, "hole_density_of_states_mass_mₑ": 21, "effective_density_of_valence_states_at_300_K_per_cm3": 2.4e+21, "valence_top_at": "Γ", "distance_to_the_next_valence_band_of_its_spin_eV": 0.9, "distance_to_the_valence_top_of_the_other_spin_eV": 0.86}, "structure": {"cell": {"a": 10.705, "c": 9.811}, "sites": [["Cs", "18f", 0.0484, 0.2457, 0.672], ["Np", "3a", 0, 0, 0], ["O", "18f", 0.0303, 0.1732, 0.1227]], "relaxed_in": "r²SCAN", "starting_structure": "a guess, made by putting other elements into another crystal's structure, and relaxing or resizing it with learned potentials"}, "ground_state": {"method": "r²SCAN", "program": "dft", "energy_above_hull_meV_per_atom": 0, "magnetic_order": "ferromagnetic", "kind_of_order_is_decided_in_this_method": false}, "notes_on_the_results": {"notes": ["Holes, whose edge lies at Γ: 1600 mₑ in the ab plane and 2000 along c, with a harmonic mean of 1700. Their density-of-states mass, that of one band with both spins which would hold as many carriers as all their valleys do, is 21.1 mₑ. At the edge's own wavevector, the next band of its spin lies 1.09 eV lower. Among the states within 0.1 eV of the edge, that vertical distance falls to about 0.90 eV. The other spin's edge lies about 0.86 eV lower.", "HSE06 puts the valence top at zone-boundary point k = (0.5, 0.5, 0), so the holes' masses may differ from these.", "The gap of these bands, 1.79 eV, is well under HSE06's, 3.45, so their edges may be other states than the real ones, or have other shapes.", "The remaining notes are on the crystal's structure and ground state.", "The magnetic order is undecided, since the lowest states are too close to rank with confidence."], "on_the_method": {"known_error": "We have no test on magnets or on bands as narrow as its holes', whose masses depend strongly on the functional, and whose real carriers often hop as small polarons."}}, "run_times": {"this_property": ["r²SCAN single point with band energies, 5 runs (13 atoms, 144 k-points, spin-polarised): from 26 s (bands at 48 k-points) to 71 s (bands at 320 k-points) on 16 vCPUs (Intel Xeon), summing to 4.0 min.", "BoltzTraP2, band interpolation and Boltzmann transport (13 atoms, 4 bands, 192 irreducible k-points): 3 s on 4 vCPUs (Intel Xeon).", "Together these used 63 vCPU-minutes."]}}